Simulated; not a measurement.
{"formula": "Pd6Au5Al", "space_group": "Immm", "property": "plasma frequency and Fermi velocity", "method": {"name": "r²SCAN", "program": "The DFT code and BoltzTraP2 26.3.1", "known_error": "In our tests on 28 metals, its plasma frequencies missed the measured ones by 13% in the median and were mostly too high, most of all in the magnets Fe and FeSn, at 1.7 and 2.6 times the measured."}, "notes": ["BoltzTraP2 interpolated the bands from 1272 irreducible k-points. The sums over the Fermi surface are at 300 K, without spin–orbit coupling. The plasma frequency is Drude's, unscreened. All electrons are taken to have one mean free path λ, which isn't calculated. Correlations that make electrons heavier are left out."], "structure": {"cell": {"a": 4.318, "b": 6.933, "c": 12.757}, "sites": [["Pd", "4g", 0, 0.2823, 0], ["Pd", "8l", 0, 0.2324, 0.3427], ["Au", "2b", 0, 0.5, 0.5], ["Au", "4i", 0, 0, 0.1598], ["Au", "4j", 0.5, 0, 0.3189], ["Al", "2c", 0.5, 0.5, 0]], "relaxed_in": "r²SCAN", "starting_structure": "a calculated one from the Alexandria database"}, "values": {"plasma_frequency_eV": 5.58, "rms_fermi_velocity_1e5_m_per_s": 8.51, "resistivity_times_mean_free_path_1e-16_ohm_m2": 13.9, "lowest_plasma_frequency_eV": 5.51, "highest_plasma_frequency_eV": 5.65, "resistivity_times_mean_free_path_along_best_axis_1e-16_ohm_m2": 13.4, "resistivity_times_mean_free_path_along_worst_axis_1e-16_ohm_m2": 14.5}, "ground_state": {"method": "r²SCAN", "program": "dft", "energy_above_hull_meV_per_atom": 0, "magnetic_order": "none"}, "notes_on_the_results": {"notes": ["The plasma frequency is 5.65 eV along b, 5.56 along a and 5.51 along c, with a root mean square of 5.58. On their own k-mesh, these sums have 0.26 states per eV and atom at the Fermi level.", "The resistivity times λ is 13.4 × 10⁻¹⁶ Ω m² along b, 13.8 along a and 14.5 along c, with a harmonic mean of 13.9."]}, "run_times": {"this_property": ["r²SCAN single point with band energies, 8 runs (12 atoms, 243 k-points): from 12 s (bands at 77 k-points) to 27 s (bands at 320 k-points) on 16 vCPUs (AMD EPYC), summing to 3.0 min.", "BoltzTraP2, band interpolation and Boltzmann transport, 4 runs (12 atoms): from 11 s (5 bands, 77 irreducible k-points) to 20 s (6 bands, 1,272 irreducible k-points) on 4 vCPUs (AMD EPYC), summing to 61 s.", "Together these used 52 vCPU-minutes."]}}